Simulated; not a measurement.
{"formula": "SrCaF4", "space_group": "I4_1/amd", "property": "dielectric response", "method": {"name": "r²SCAN perturbation theory, at 0 K", "program": "dft", "known_error": "In our tests against measurements, in r²SCAN, electronic permittivities of main-group and closed-shell compounds were typically 4% too high (65 crystals), and static ones under 20 were 4% off (85, mostly measured at room temperature)."}, "notes": ["The indices and the reflectance, at normal incidence, hold well below the gap and above the vibrations, and the polarisability is by Clausius and Mossotti's relation. A single permittivity is a mean over directions, and the single index and the reflectance follow from the mean electronic permittivity. The principal indices are listed lowest first, and the birefringence is their spread.", "Tensors have x along a and y in the plane of a and b, and a Born tensor is that of the atom at its site's listed position, with a row for each direction of the field.", "The listed frequencies are harmonic, at Γ and transverse, with each degenerate set given once. Stability away from Γ wasn't calculated.", "The remaining notes are on the crystal's structure and ground state.", "The gap of a halide in r²SCAN is typically 25 to 35% too narrow, by our tests."], "values": {"static_permittivity": 7.17, "electronic_permittivity": 2.18, "ionic_permittivity": 4.99, "refractive_index": 1.48, "principal_refractive_indices": [1.475, 1.476, 1.476], "birefringence": 0.001, "reflectance_below_the_gap": 0.037, "electronic_polarisability_Å3_per_formula_unit": 5.97, "static_permittivity_tensor": [[7.13, 0, 0], [0, 7.13, 0], [0, 0, 7.24]], "electronic_permittivity_tensor": [[2.18, 0, 0], [0, 2.18, 0], [0, 0, 2.18]], "born_charges_e": [{"site": "Sr", "mean": 2.39, "tensor": [[2.41, 0, 0], [0, 2.41, 0], [0, 0, 2.36]]}, {"site": "Ca", "mean": 2.35, "tensor": [[2.34, 0, 0], [0, 2.34, 0], [0, 0, 2.36]]}, {"site": "F", "mean": -1.19, "tensor": [[-1.19, 0, 0], [0, -1.19, 0.01], [0, 0, -1.18]]}], "infrared_active_frequencies_cm-1": [165, 185, 207, 232, 240, 268, 327], "permittivity_that_each_adds": [0.02, 0.08, 0.69, 1.64, 2.05, 0.48, 0.03], "other_optical_frequencies_cm-1": [119, 145, 155, 168, 170, 179, 184, 226, 255, 270, 307, 307, 318, 336, 352, 364, 376], "highest_polar_longitudinal_frequency_cm-1": 431}, "structure": {"origin_choice": 2, "cell": {"a": 5.629, "c": 11.193}, "sites": [["Sr", "4a", 0, 0.75, 0.125], ["Ca", "4b", 0, 0.25, 0.375], ["F", "16f", 0.2638, 0, 0]], "relaxed_in": "r²SCAN", "starting_structure": "a calculated one from the Alexandria database"}, "ground_state": {"method": "r²SCAN", "program": "dft", "energy_above_hull_meV_per_atom": 14, "magnetic_order": "none"}, "notes_on_the_results": {"notes": ["Of the 4.99 that the ions add to the mean permittivity, 2.05 comes from the vibration at 240 cm⁻¹ (kinetic energy 59% Ca and 41% F), 1.64 from that at 232 cm⁻¹ (57% F and 35% Ca) and 0.69 from that at 207 cm⁻¹ (52% Sr, 31% F and 18% Ca). The polar vibrations' mean frequency, weighted by what each adds and taken over inverse squares, is 233 cm⁻¹.", "The lowest optical vibration's kinetic energy is 100% F, and the highest one's 100% F.", "The structure's symmetry forbids piezoelectricity."]}, "run_times": {"this_property": ["r²SCAN DFPT Γ-point phonons, permittivity and Born charges with their ground state (12 atoms, 75 k-points, further k-points of its own for the field's response): 16 s on 16 vCPUs (Intel Xeon)."]}}